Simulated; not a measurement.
{"formula": "AuSi", "space_group": "Cmcm", "property": "optical response and colour of a metal", "method": {"name": "r²SCAN", "program": "dft", "known_error": "In our tests on 21 metals, its reflectance near 633 nm missed the measured one by 4 percentage points in the median, but by 19 to 28 in copper, TiN and AuAl₂, and in an earlier test by 38 in VN."}, "notes": ["The spectrum is that of independent particles, without local fields or spin–orbit coupling. The free electrons' damping isn't calculated, but taken as 0.1 eV. The transitions between bands are smeared by 0.1 eV, and their lifetimes, which would smooth peaks and dips, are left out.", "A reflectance is a flat surface's at normal incidence, and the colour is that of its mirror reflection in daylight. They and ε are means over polarisations. The film is free-standing and has that mean ε, and the sunlight is AM1.5G. The sphere is far smaller than the wavelength, and a value for a range is a mean over photon energy.", "r²SCAN puts the filled d bands of Au too high, so any transitions from them begin too low, in a true metal by some tenths of an eV."], "caution": "Some of these results are doubtful; see the notes after them.", "structure": {"cell": {"a": 8.036, "b": 9.312, "c": 4.705}, "sites": [["Au", "8g", 0.2146, 0.1708, 0.25], ["Si", "8g", 0.1484, 0.9133, 0.25]], "relaxed_in": "r²SCAN", "starting_structure": "a calculated one from the Open Quantum Materials Database"}, "values": {"unscreened_plasma_energy_of_free_electrons_eV": null, "polarisation_of_plasmon_and_onset": "none, as they are those of the mean ε", "lowest_plasmon_eV": null, "interband_onset_eV": null, "reflectance_percent": {"450 nm": 49, "550 nm": 47, "633 nm": 43, "650 nm": 44}, "permittivity_at_633_nm": {"ε1": 15, "ε2": 16}, "interband_ε2": {"0.5 eV": 4.3, "0.75 eV": 6.3, "1 eV": 13, "1.25 eV": 13, "1.5 eV": 16, "2 eV": 16, "3 eV": 18, "5 eV": 7.4}, "colour_CIELAB": {"L*": 74, "a*": -2, "b*": -3, "C*": 4}, "sunlight_absorbed_by_an_opaque_piece_percent": 55, "daylight_through_a_10_nm_film_percent": 22, "width_of_hyperbolic_range_eV": 0.0, "absorption_of_a_small_sphere_in_water_um2_per_um3": {"400 to 700 nm": 8.4, "700 to 1350 nm": 2.6}, "mean_interband_ε2_from_800_to_2500_nm": 11}, "ground_state": {"method": "r²SCAN", "program": "dft", "energy_above_hull_meV_per_atom": 1, "magnetic_order": "none"}, "notes_on_the_results": {"notes": ["In this method it is a semimetal, whose few free carriers depend on how the Fermi level is smeared. Their plasma energy comes out about 1.3 eV (0.9 along a, 1.4 along b and 1.5 along c), which is too rough to count as a value, and the plasmon gets none either.", "Up to 8 eV, the mean ε₂ of the transitions between bands has a local peak of 21 at 2.6 eV. It is already over 1 at 0.3 eV, the lowest energy that is looked at, so no onset is given.", "At 633 nm, by axis, ε is 10 + 5.8i along a, 13 + 16i along b and 20 + 26i along c. Depending on the polarisation, it reflects 32% along a, 45% along b and 53% along c, a contrast of 22 points by the unrounded values.", "The absorption of a small sphere of it in water has no strong, clear peak between 0.5 and 5 eV, but rises to 67 μm² per μm³ by 5 eV. The sphere's plasmon needs ε₁ near −3.5 and a small ε₂.", "From 2.96 eV to 5.51 eV, ε₁ is negative for one polarisation and positive for another, and that is the widest of several such stretches. But to count as hyperbolic it has to be larger in size than ε₂ in both, and no such range is 0.05 eV wide. Within that stretch it comes nearest at 4.40 eV, where ε is 3.6 + 7.5i along a, −3.1 + 14i along b and −6.5 + 9.8i along c."]}, "run_times": {"this_property": ["r²SCAN single point with independent-particle optics (8 atoms, 336 k-points, 51 empty bands, k·p interpolation between the k-points): 17 min on 4 vCPUs (AMD EPYC)."]}}